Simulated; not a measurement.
{"formula": "Bi2S6O21", "space_group": "P-1", "property": "surface energy and band edges", "of": {"face": "(1 0 -1)", "termination": "O, with O (out of S2O2) at 0.16 Å, O at 0.85 Å, O at 1.01 Å, S2O (out of S2O2) at 1.19 Å and 2 O at 1.44 Å beneath it as cut"}, "method": {"name": "r²SCAN on a slab, with HSE06 for the band edges that are marked so", "program": "dft", "known_error": "In our tests on ten faces, ionisation energies were on average 0.4 eV off in HSE06 and 0.8 in r²SCAN, and up to 1.1 and 1.7 too low (MgO), and seven faces' affinities 0.3 and 0.4 eV off on average, and up to 0.9 and 1.2; the surface energy is untested."}, "notes": ["The band edges are the crystal's own, and leave out the face's states in the gap.", "The cut isn't flat, but goes round some atoms.", "The slab is bare and stoichiometric. A learned potential (PET-OMat) chose its cut and starting positions, from which r²SCAN relaxed it, with its middle held. A reconstruction may have been missed.", "The remaining notes are on the crystal's structure and ground state.", "With spin–orbit coupling a gap in r²SCAN is usually too narrow, so it needn't be nearer the real one than the gap without."], "caution": "Some of these results are doubtful; see the notes after them.", "values": {"surface_energy_J_per_m2": 0.27, "ionisation_energy_eV": 8.85, "electron_affinity_eV": 3.93, "ionisation_energy_hse06_eV": 9.68, "electron_affinity_hse06_eV": 3.73, "gap_at_face_eV": 4.35, "filled_surface_states_above_valence_top_eV": 0.2, "empty_surface_states_below_conduction_bottom_eV": 0.36, "tensile_surface_stress_averaged_over_directions_N_per_m": 0.5, "outer_atoms_move_out_from_slab_middle_A": {"O": 0.1}}, "structure": {"cell": {"a": 6.623, "b": 10.239, "c": 11.66, "alpha": 90.78, "beta": 96.42, "gamma": 94.46}, "sites": [["Bi", "2i", 0.0821, 0.0927, 0.2639], ["Bi", "2i", 0.3326, 0.4138, 0.7196], ["S", "2i", 0.0812, 0.8112, 0.4512], ["S", "2i", 0.1413, 0.445, 0.2375], ["S", "2i", 0.172, 0.1672, 0.9297], ["S", "2i", 0.2023, 0.6686, 0.9063], ["S", "2i", 0.4268, 0.0694, 0.7733], ["S", "2i", 0.4586, 0.7022, 0.5398], ["O", "2i", 0.0028, 0.9106, 0.1304], ["O", "2i", 0.0054, 0.5087, 0.6904], ["O", "2i", 0.0236, 0.422, 0.1108], ["O", "2i", 0.0314, 0.8035, 0.569], ["O", "2i", 0.0747, 0.2476, 0.6344], ["O", "2i", 0.16, 0.9409, 0.42], ["O", "2i", 0.1761, 0.7761, 0.8259], ["O", "2i", 0.1834, 0.1666, 0.0529], ["O", "2i", 0.206, 0.2969, 0.8826], ["O", "2i", 0.2148, 0.3203, 0.2734], ["O", "2i", 0.2256, 0.703, 0.0254], ["O", "2i", 0.2433, 0.0081, 0.707], ["O", "2i", 0.2609, 0.7162, 0.442], ["O", "2i", 0.306, 0.5423, 0.2217], ["O", "2i", 0.3455, 0.5789, 0.8708], ["O", "2i", 0.3702, 0.0881, 0.9049], ["O", "2i", 0.3736, 0.6258, 0.6294], ["O", "2i", 0.4087, 0.0141, 0.2096], ["O", "2i", 0.4178, 0.3733, 0.5282], ["O", "2i", 0.4577, 0.1683, 0.426], ["O", "2i", 0.4846, 0.1992, 0.7338]], "relaxed_in": "r²SCAN", "starting_structure": "a calculated one from the Materials Project", "slab": {"atoms": 174, "thickness_A": 18.0, "surface_cell": {"a": 10.24, "b": 12.75, "gamma": 93.0}}}, "ground_state": {"method": "r²SCAN", "program": "dft", "energy_above_hull_meV_per_atom": 0, "magnetic_order": "none"}, "notes_on_the_results": {"notes": ["Relaxing moves O atoms by up to 2.2 Å, so the values are of a face that has rearranged, and may no longer end as it was cut.", "The cut breaks 6.1 Bi–O (2.40 to 2.72 Å) bonds per nm², besides 1.5 Bi–O (2.99 Å) contacts, for the two new faces together.", "The values leave out spin–orbit coupling, which takes the crystal's gap from 4.92 to 3.78 eV, and can move both band edges.", "The remaining notes are on the crystal's structure and ground state.", "The ground state's band edges weren't searched for again with spin–orbit coupling, so its gap with that may be too wide.", "Without spin–orbit coupling, a wide gap in r²SCAN of an oxide of Bi is typically within about 10% of the measured edge of absorption."]}, "run_times": {"this_property": ["The learned potential PET-OMat, first guess at the structure, which DFT may not use (58 atoms): 26 s on 4 vCPUs (Intel Xeon).", "The learned potential PET-OMat, screening and relaxations of candidate slabs, 4 runs: from 5.5 min (at most 128 atoms, 1 face) to 17 min (at most 200 atoms, 5 faces) on 16 vCPUs, summing to 44 min.", "r²SCAN relaxation in a fixed cell, 6 runs (cell with vacuum): from 33 s (58 atoms, 6 k-points, 11 steps) to 4.3 min (116 atoms, 4 k-points, 14 steps) on 16 vCPUs (AMD EPYC), summing to 15 min.", "r²SCAN single point, 12 runs: from 15 s (58 atoms, 4 k-points, cell with vacuum) to 87 s (174 atoms, 4 k-points, cell with vacuum) on 16 vCPUs, summing to 8.5 min.", "r²SCAN single point with band energies, 5 runs: from 11 s (58 atoms, 12 k-points, bands at 1 k-point) to 3.8 min (174 atoms, 4 k-points, bands at 14 k-points, cell with vacuum) on 16 vCPUs (AMD EPYC), summing to 8.8 min.", "HSE06 single point with band energies (58 atoms, 8 k-points, bands at 2 k-points): 48 s on 32 vCPUs (AMD EPYC).", "HSE06 single point (58 atoms, 4 k-points, cell with vacuum): 18 min on 16 vCPUs (AMD EPYC).", "HSE06 single point, 2 runs (116 atoms, cell with vacuum): 34 min (2 k-points) and 2.4 h (4 k-points) on 32 vCPUs (Intel Xeon).", "Together these used 122 vCPU-hours.", "These runs were for 3 cuts of its faces together."]}}